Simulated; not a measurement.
{"formula": "Li2CdGeO4", "space_group": "Pmn2_1", "property": "piezoelectric response", "method": {"name": "r²SCAN, from the Berry phases and stresses of strained cells, the Born charges and the vibrations at Γ, at 0 K", "program": "dft", "known_error": "In our tests of r²SCAN on three crystals like wurtzite, d₃₃ was 2 to 20% from the measured one, and a soft crystal's coefficients, or those whose electrons' and atoms' parts largely cancel, can be much further off."}, "notes": ["The coefficients are the independent ones of one domain, in Voigt's notation, with x along a and y in the plane of a and b. e is for a held strain, and d for a free crystal. Both change sign in the inverted crystal.", "The remaining notes are on the crystal's structure and ground state.", "The gap in r²SCAN is typically 20 to 30% too narrow, by our tests."], "structure": {"cell": {"a": 6.656, "b": 5.436, "c": 5.13}, "sites": [["Li", "4b", 0.25, 0.1705, 0], ["Cd", "2a", 0, 0.6834, 0.0039], ["Ge", "2a", 0, 0.3143, 0.4935], ["O", "2a", 0, 0.2957, 0.1507], ["O", "2a", 0, 0.6315, 0.5733], ["O", "4b", 0.2124, 0.1649, 0.6222]], "relaxed_in": "r²SCAN", "starting_structure": "a measured one from the Crystallography Open Database"}, "values": {"largest_longitudinal_e_C_per_m2": 1.01, "largest_longitudinal_d_pC_per_N": 11.8, "largest_shear_d_pC_per_N": 16.7, "size_of_hydrostatic_d_pC_per_N": 0.7, "largest_longitudinal_g_mV_m_per_N": 137, "largest_thickness_coupling_k2_percent": 9.7, "largest_shear_thickness_coupling_k2_percent": 14.6, "largest_clamped_film_e31f_C_per_m2": 1.1, "largest_harvesting_figure_GPa": 15.9, "e_C_per_m2": {"e15": 0.36, "e24": 0.4, "e31": 0.57, "e32": 0.5, "e33": -1.01}, "d_pC_per_N": {"d15": 8.7, "d24": 14.7, "d31": 5.6, "d32": 5.6, "d33": -11.8}, "elastic_constants_GPa": {"C11": 183, "C12": 73.4, "C13": 73.2, "C22": 102, "C23": 40.6, "C33": 139, "C44": 27.5, "C55": 41.6, "C66": 43.3}}, "ground_state": {"method": "r²SCAN", "program": "dft", "energy_above_hull_meV_per_atom": 0, "magnetic_order": "none"}, "notes_on_the_results": {"notes": ["The longitudinal e is largest in size along c, at −1.01 C/m². Of that, +0.37 comes from the electrons with the atoms held, and −1.38 from the atoms' shifts.", "A plate's most nearly longitudinal thickness vibration has a coupling k² of up to 9.7%, with the plate's normal along c. Along it, the static permittivity with the cell held is 7.7, and the stiffness against stretching is 139 GPa. A shear thickness vibration's k² is up to 14.6%, with the normal along (x, y, z) = (0.53, 0.00, 0.85). Its motion is along (x, y, z) = (0.82, 0.00, −0.58), with an e of 0.70 C/m² in size and a stiffness at zero field of 42.8 GPa. The static permittivity along that normal is 7.6.", "In a film that its substrate holds in the plane, the transverse coefficient e₃₁,f, which is the charge on its faces for a stretch in the plane, is up to 1.10 C/m² in size, with the film's normal along c. With that normal, e₃₁,f is +1.10 C/m² for a stretch along (x, y, z) = (1.00, 0.00, 0.00), against +0.79 for one across that. Of the +1.10, −0.38 comes from the electrons with the atoms held, and +1.48 from the atoms' shifts. The harvesting figure e₃₁,f²/ε is up to 15.9 GPa, with the normal along c, where the film's relative permittivity is 8.6.", "In size, the largest longitudinal d is 11.8 pC/N, along c. The largest voltage coefficient g of a plate with electrodes on its faces, which is d over the free crystal's permittivity, both along its normal, is 137 mV m/N, along c. The largest shear coefficient of any cut is 16.7 pC/N in size, with the field along (x, y, z) = (0.00, 0.51, 0.86), and the shear in a plane that contains the field. The hydrostatic coefficient, which is the polarisation that an equal pressure on all sides gives, is 0.7 pC/N in size. For a field along the polar axis, in whichever sense gives the larger result, the least of the three principal strain coefficients is −5.6 pC/N."]}, "run_times": {"this_property": ["r²SCAN DFPT Γ-point phonons, permittivity and Born charges with their ground state (16 atoms, 54 k-points, further k-points of its own for the field's response): 3.8 min on 4 vCPUs (Intel Xeon Platinum 8124M).", "r²SCAN single point with Berry-phase polarisation, 7 runs (16 atoms, 100 k-points): 17 to 34 s each on 4 vCPUs (Intel Xeon), summing to 3.0 min.", "Together these used 27 vCPU-minutes."]}}